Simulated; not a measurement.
{"formula": "Sn0.952Mo0.048S2", "space_group": "P-3m1", "property": "random alloy", "of": {"alloy": "Sn1-xMoxS2", "x": 0.048}, "method": {"name": "r²SCAN+rVV10 on a special quasirandom cell of 63 atoms, at 0 K and without the entropy of mixing; the gap is HSE06's without spin–orbit coupling, from that cell's highest filled level to its lowest empty one", "program": "The DFT code, and icet 4.0 for the arrangement", "known_error": "In our one test on a magnet of a 4d or 5d metal HSE06's gap was about 2 eV wider than the measured one, and in 44 magnetic insulators of 3d metals it missed by 0.7 eV on average."}, "notes": ["The gap is that of one small arrangement, whose outermost levels may lie on a few atoms, so it can differ in a larger cell.", "In our tests two codes' mixing energies differed by up to 1.3 meV per atom, which here would be 0.09 eV in the interaction parameter.", "Without a U, r²SCAN's gap in a compound with moments on an open d shell can be several times too narrow, or missing.", "HSE06 can hold up the moments of an open d shell, and open a false gap in a compound that is really a metal, or make a real gap far too wide.", "The cell holds a single Mo atom, so it shows an isolated impurity and no clusters.", "The distances are means over each shared site's 6 nearest atoms.", "The formation energy is relative to grey Sn, bcc Mo and orthorhombic S₈."], "caution": "Some of these results are doubtful; see the notes after them.", "values": {"band_gap_eV": 1.26, "mixing_energy_meV_per_atom": 10.7, "interaction_parameter_eV_per_shared_site": 0.707, "formation_energy_eV_per_atom": -0.519, "net_spin_moment_μB_per_atom": 0.03, "mean_sizes_of_spin_moments_in_atomic_spheres_μB": {"Mo": 1.21}, "density_g_per_cm3": 4.38, "volume_Å3_per_atom": 22.96, "volume_above_vegards_law_percent": 0.7, "mean_nearest_neighbour_distances_Å": {"Sn–S": 2.57, "Mo–S": 2.47}}, "structure": {"cell": {"a": 3.66, "c": 5.938}, "sites": [[{"Sn": 0.952, "Mo": 0.048}, "1a", 0, 0, 0], ["S", "2d", "1/3", "2/3", 0.2451]], "relaxed_in": "r²SCAN+rVV10", "starting_structure": "one between the relaxed SnS2 and MoS2, both begun in the structure of SnS2, which is a measured one from the Crystallography Open Database"}, "ground_state": {"method": "r²SCAN+rVV10", "program": "dft", "energy_above_hull_meV_per_atom": 24}, "notes_on_the_results": {"notes": ["By a learned potential, MoS2 would distort in this structure and gain 77 meV per atom. Its energy and volume leave that out, while the alloy's cell was free to distort, so the mixing energy may be too low, and the departure from Vegard's law may be the distortion's.", "Among measured and predicted phases the hull is of SnS2 (P-3m1) and MoS2 (P6_3/mmc), and lies 13 meV per atom below the end members in this structure, from which the mixing energy is taken.", "Neither end member was found to have moments, and the cell was started with parallel spins on Mo. Another cell, which was started without spin, gave a mixing energy of 18.3 meV per atom, at x = 0.0476. No other start was tried, so a lower state may exist.", "One atom has most of the cell's spin, so the net moment is an isolated impurity's, and tells of no order.", "The structure is the supercell's average, in SnS2's symmetry, and the atoms lie up to 0.24 Å from its sites. A learned potential took the relaxation's first steps, and DFT finished it."]}, "run_times": {"this_property": ["The learned potential PET-MAD, first guess at the structure, which DFT may not use, 2 runs (3 atoms): 8 to 9 s each on 4 vCPUs.", "r²SCAN+rVV10 single point, 2 runs (3 atoms): 8 s (108 k-points) and 10 s (144 k-points, spin-polarised) on 4 vCPUs (AMD EPYC 7R43).", "r²SCAN+rVV10 relaxation, 2 runs (3 atoms): 5 s (144 k-points, 7 steps) and 12 s (700 k-points, 4 steps) on 4 vCPUs (Intel Xeon).", "r²SCAN+rVV10 single point with band energies, 3 runs (3 atoms, 196 k-points): from 3 s (bands at 15 k-points) to 5 s (bands at 127 k-points) on 4 vCPUs (Intel Xeon 6975P-C), summing to 12 s.", "r²SCAN+rVV10+SOC single point with band energies (3 atoms, 108 k-points, bands at 12 k-points): 4 s on 4 vCPUs (Intel Xeon 6975P-C).", "r²SCAN+rVV10 single point, 8 runs: from 5 s (3 atoms, 726 k-points, light settings) to 10 s (6 atoms, 363 k-points, spin-polarised, light settings) on 4 vCPUs (AMD EPYC), summing to 57 s.", "r²SCAN+rVV10 single point, 4 runs: from 6 s (6 atoms, 432 k-points, spin-polarised, light settings) to 7.4 min (63 atoms, 120 k-points, spin-polarised) on 16 vCPUs (AMD EPYC), summing to 12 min.", "r²SCAN+rVV10 relaxation, 4 runs (3 atoms): from 10 s (375 k-points, 7 steps) to 13 s (972 k-points, 8 steps) on 4 vCPUs (AMD EPYC), summing to 47 s.", "r²SCAN+rVV10 relaxation, 3 runs: from 12 s (3 atoms, 4,356 k-points, 7 steps) to 4.5 min (63 atoms, 36 k-points, spin-polarised, 4 steps) on 16 vCPUs (AMD EPYC), summing to 7.0 min.", "r²SCAN+rVV10 single point with band energies (3 atoms, 1,029 k-points, bands at 452 k-points): 5 s on 4 vCPUs (AMD EPYC).", "r²SCAN+rVV10 single point with band energies, 3 runs (63 atoms, 120 k-points, spin-polarised): from 8.4 min (bands at 15 k-points) to 14 min (bands at 97 k-points) on 16 vCPUs (AMD EPYC), summing to 36 min.", "The learned potential PET-OMat, relaxations of the shaken end members, with the choice of their supercell (63 atoms): 75 s on 4 vCPUs (AMD EPYC).", "icet and the learned potential PET-OMat, search for a special quasirandom structure, and its relaxation to start DFT from (63 atoms): 55 s on 4 vCPUs (AMD EPYC).", "r²SCAN+rVV10 relaxation, unconverged, 3 runs (63 atoms, 36 k-points, 6 steps): from 3.7 min to 7.5 min (spin-polarised) on 16 vCPUs (AMD EPYC), summing to 16 min.", "HSE06 single point with band energies (63 atoms, 4 k-points, bands at 3 k-points, spin-polarised): 4.8 min on 32 vCPUs (AMD EPYC).", "Together these used 22 vCPU-hours.", "Of these, the runs added for a random alloy's supercell (methods run: a learned potential, r²SCAN+rVV10, HSE06) used 22 vCPU-hours.", "A calculation may also rest on runs that weren't added for it.", "Its runs, timed or not, include those on its pure end members."]}}